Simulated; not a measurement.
{"formula": "Ca2Rh2Bi", "space_group": "C2/c", "property": "relaxed structure and formation energy", "method": {"name": "r²SCAN", "program": "dft", "known_error": "On compounds other than oxides and halides in our tests, it missed measured formation enthalpies by 0.06 eV per atom and volumes by 1.6% on average. Its competing phases and elements may have used any of our builds. Put on one zero, their energies agreed within 0.13 meV per atom in nine of ten, but about one magnetic run in fifty ended in another state."}, "notes": ["A learned potential took the relaxation's first steps, and DFT finished it. No distortion of lower symmetry was looked for, except any that an order of spins or orbitals brings, so the crystal may be unstable against one.", "The hull is built from a list of measured and predicted phases of these elements, in the same method. Most of those were relaxed by a learned potential and then loosely by DFT, which in a few left the potential's cell as it was.", "In our tests the cohesive energies of 22 transition metals missed by 0.4 eV per atom on average, and a compound carries its elements' errors in proportion.", "Without spin–orbit coupling, which lowers free atoms of Tl, Pb, Bi and Po, the cohesive energy is too high.", "The states at the Fermi level are averaged over about 0.1 eV.", "The formation energy is relative to fcc Ca, fcc Rh and rhombohedral Bi.", "Our list of phases has no other structure of this formula, so none was compared."], "structure": {"cell": {"a": 10.096, "b": 5.695, "c": 8.125, "beta": 103.6}, "sites": [["Ca", "8f", 0.148, 0.1505, 0.1483], ["Rh", "8f", 0.1383, 0.3586, 0.4993], ["Bi", "4e", 0, 0.6424, 0.25]], "relaxed_in": "r²SCAN", "before_relaxation": {"source": "a calculated one from the Alexandria database", "space_group": "C2/c", "cell": {"a": 10.199, "b": 5.727, "c": 8.184, "beta": 103.82}, "sites": [["Ca", "8f", 0.1483, 0.1498, 0.1491], ["Rh", "8f", 0.1379, 0.3591, 0.5003], ["Bi", "4e", 0, 0.6435, 0.25]]}}, "values": {"formation_energy_eV_per_atom": -0.601, "energy_above_hull_meV_per_atom": 65, "cohesive_energy_eV_per_atom": 4.07, "band_gap_eV": 0.0, "states_at_fermi_level_per_eV_per_atom": 0.31, "unenhanced_sommerfeld_coefficient_mJ_per_K2_per_mol_of_atoms": 0.73, "density_g_per_cm3": 7.24, "volume_Å3_per_atom": 22.7, "magnetic_order": "none", "formation_energy_with_spin_orbit_eV_per_atom": -0.573, "band_gap_with_spin_orbit_eV": 0.0, "states_at_fermi_level_with_spin_orbit_per_eV_per_atom": 0.31, "dimensions_of_bonding": 3, "is_polar": false, "nearest_neighbours_Å": {"Rh–Rh": 2.57, "Rh–Bi": 2.71, "Ca–Rh": 3.04}, "neighbours": {"Ca": "6 Rh at 3.04 to 3.17 Å, 4 Bi (1 at 3.37, 2 at 3.44 and 1 at 3.45 Å) and 5 Ca at 3.67 to 3.78 Å", "Rh": "1 Rh at 2.57 Å, 2 Bi at 2.71 and 2.73 Å and 6 Ca at 3.04 to 3.17 Å", "Bi": "4 Rh (2 at 2.71 and 2 at 2.73 Å) and 8 Ca (2 at 3.37, 4 at 3.44 and 2 at 3.45 Å)"}, "lowest_mixture_of_other_formulas": [{"formula": "CaRh2", "space_group": "P6_3/mmc", "share_of_atoms": 0.476, "formation_energy_eV_per_atom": -0.448, "structure_is_by_analogy": true}, {"formula": "Ca3Bi2", "space_group": "Pnma", "share_of_atoms": 0.324, "formation_energy_eV_per_atom": -1.056, "structure_is_from": "our own calculations"}, {"formula": "Ca4Rh7Bi6", "space_group": "Im-3m", "share_of_atoms": 0.2, "formation_energy_eV_per_atom": -0.555, "structure_is_from": "Alexandria"}], "energy_above_that_mixture_meV_per_atom": 65}, "notes_on_the_results": {"notes": ["The values with spin–orbit coupling rest on a further run, with no atom moved. All the others leave it out. In our tests on four compounds of Pb, formation energies lay 0.12 eV per atom below measured enthalpies on average without the coupling, and 0.03 below with it. The coupling's change in the states at the Fermi level is only rough, above all near a band's edge, since its tetrahedra aren't corrected for the bands' curvature.", "No lower state came from starting with parallel spins."]}, "run_times": {"relaxation_and_ground_state": ["The learned potential PET-MAD, first guess at the structure, which DFT may not use (10 atoms): 17 s on 4 vCPUs (AMD EPYC).", "r²SCAN single point, 2 runs (10 atoms): 14 s (144 k-points, light settings) and 17 s (48 k-points, spin-polarised) on 4 vCPUs (AMD EPYC).", "r²SCAN single point, 3 runs (10 atoms): from 9 s (144 k-points, spin-polarised, light settings) to 14 s (405 k-points) on 16 vCPUs (AMD EPYC), summing to 33 s.", "r²SCAN relaxation (10 atoms, 192 k-points, 5 steps): 18 s on 16 vCPUs (AMD EPYC).", "r²SCAN single point with band energies (10 atoms, 200 k-points, bands at 297 k-points): 24 s on 16 vCPUs (AMD EPYC).", "r²SCAN single point with density of states (10 atoms, 90 k-points, 720-point k-mesh for the density of states): 19 s on 16 vCPUs (AMD EPYC).", "r²SCAN+SOC single point with density of states (10 atoms, 90 k-points, 720-point k-mesh for the density of states): 51 s on 16 vCPUs (AMD EPYC).", "Together these used 42 vCPU-minutes."]}}